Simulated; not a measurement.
{"formula": "BaSr2AlO4F", "space_group": "I4/mcm", "property": "surface energy and band edges", "of": {"face": "(1 0 1)", "termination": "half a plane of O2F, with Sr at 0.96 Å, O at 1.23 Å, BaAl at 1.44 Å, O at 1.64 Å, Sr at 1.91 Å, O2F at 2.91 Å and Sr at 3.90 Å beneath it as cut"}, "method": {"name": "r²SCAN on a slab, with HSE06 for the band edges that are marked so", "program": "dft", "known_error": "In our tests on ten faces, ionisation energies were on average 0.4 eV off in HSE06 and 0.8 in r²SCAN, and up to 1.1 and 1.7 too low (MgO), and seven faces' affinities 0.3 and 0.4 eV off on average, and up to 0.9 and 1.2; the surface energy is untested."}, "notes": ["The band edges are the crystal's own, and leave out the face's states in the gap.", "The cut leaves half of one plane on each side, and a face that ends in a whole plane can have very different values.", "The cut breaks 13.2 Sr–O (2.50 to 2.69 Å), 8.8 Ba–O (2.91 Å), 4.4 Sr–F (2.57 Å) and 2.2 Ba–F (2.80 Å) bonds per nm², for the two new faces together.", "The slab is bare and stoichiometric. A learned potential (PET-OMat) chose its cut and starting positions, from which r²SCAN relaxed it, with its middle held. A reconstruction may have been missed.", "The remaining notes are on the crystal's structure and ground state.", "The gap in r²SCAN is typically 20 to 30% too narrow, by our tests."], "structure": {"cell": {"a": 6.901, "c": 11.206}, "sites": [["Ba", "4a", 0, 0, 0.25], ["Sr", "8h", 0.1688, 0.6688, 0], ["Al", "4b", 0, 0.5, 0.25], ["O", "16l", 0.1385, 0.6385, 0.3535], ["F", "4c", 0, 0, 0]], "relaxed_in": "r²SCAN", "starting_structure": "a calculated one from the Materials Cloud three-dimensional crystals database, as copied in the data set Massive Atomic Diversity", "slab": {"atoms": 108, "thickness_A": 17.6, "surface_cell": {"a": 7.43, "b": 12.27, "gamma": 94.8}}}, "values": {"surface_energy_J_per_m2": 0.98, "ionisation_energy_eV": 5.24, "electron_affinity_eV": 0.06, "ionisation_energy_hse06_eV": 5.96, "electron_affinity_hse06_eV": -0.16, "gap_at_face_eV": 3.37, "filled_surface_states_above_valence_top_eV": 0.25, "empty_surface_states_below_conduction_bottom_eV": 1.56, "tensile_surface_stress_averaged_over_directions_N_per_m": 0.5, "outer_atoms_move_out_from_slab_middle_A": {"O": -0.4, "F": -0.15}}, "ground_state": {"method": "r²SCAN", "program": "dft", "energy_above_hull_meV_per_atom": 0, "magnetic_order": "none"}, "run_times": {"this_property": ["The learned potential PET-OMat, first guess at the structure, which DFT may not use (18 atoms): 13 s on 4 vCPUs (Intel Xeon).", "The learned potential PET-OMat, screening and relaxations of candidate slabs, 3 runs (at most 128 atoms): from 1.7 min (1 face) to 6.0 min (13 faces) on 16 vCPUs, summing to 10 min.", "r²SCAN relaxation in a fixed cell (54 atoms, 6 k-points, cell with vacuum, 5 steps): 38 s on 4 vCPUs (Intel Xeon 6975P-C).", "r²SCAN relaxation in a fixed cell, 7 runs (6 k-points, cell with vacuum): from 32 s (54 atoms, 5 steps) to 95 s (90 atoms, 6 steps) on 16 vCPUs (Intel Xeon), summing to 7.2 min.", "r²SCAN single point, 5 runs: from 15 s (36 atoms, 30 k-points) to 72 s (54 atoms, 4 k-points, cell with vacuum) on 4 vCPUs, summing to 3.3 min.", "r²SCAN single point, 9 runs (cell with vacuum): from 13 s (54 atoms, 4 k-points) to 79 s (108 atoms, 6 k-points) on 16 vCPUs, summing to 6.5 min.", "r²SCAN single point (72 atoms, 6 k-points, cell with vacuum): 4 s on one H100 GPU.", "r²SCAN single point with band energies, 4 runs (cell with vacuum): from 77 s (90 atoms, 6 k-points, bands at 14 k-points) to 3.9 min (108 atoms, 6 k-points, bands at 17 k-points) on 16 vCPUs (Intel Xeon), summing to 9.8 min.", "r²SCAN single point with band energies (18 atoms, 3×3×3 k-mesh, bands at 1 k-point): 9 s on 4 vCPUs (Intel Xeon).", "HSE06 single point with band energies (18 atoms, 3×3×3 k-mesh, bands at 2 k-points): 22 s on 16 vCPUs (Intel Xeon).", "HSE06 single point, 4 runs (cell with vacuum): from 97 s to 2.8 min (both of those: 54 atoms, 4 k-points) on 16 vCPUs (Intel Xeon), summing to 8.7 min.", "Together these used 12 vCPU-hours and 4 s of an H100.", "These runs were for 4 cuts of its faces together."]}}